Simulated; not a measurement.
{"formula": "NiTe", "space_group": "P6_3/mmc", "property": "Raman spectrum", "method": {"name": "harmonic modes at Γ, from force constants by displacements in r²SCAN", "program": "The DFT code, with our own scripts for the modes and their symmetries", "known_error": "In our tests on 8 metals, half of 23 measured Raman lines were met within 2.1%, but three were 13 to 15% off."}, "notes": ["The lines' areas aren't calculated.", "Scattering by magnons is left out.", "The k-points can move a metal's low modes far: in our tests a denser mesh raised one by half in one metal, and made a large imaginary one real in another.", "The values leave out spin–orbit coupling.", "The remaining notes are on the crystal's structure and ground state.", "A real form can lie above another if it is made at high pressure or temperature. DFT can also misrank two forms, as r²SCAN puts rutile above anatase, and hcp Co above bcc."], "caution": "Some of these results are doubtful; see the notes after them.", "structure": {"cell": {"a": 4.007, "c": 5.321}, "sites": [["Ni", "2a", 0, 0, 0], ["Te", "2c", "1/3", "2/3", 0.25]], "relaxed_in": "r²SCAN", "starting_structure": "a calculated one from the Materials Project"}, "values": {"lines_allowed_by_symmetry": 1, "strongest_line_cm-1": 120, "strongest_line_percent_of_area": null, "strongest_line_efficiency_1e-9_per_cm_per_sr": null, "total_efficiency_1e-9_per_cm_per_sr": null, "lines": [{"frequency_cm-1": 120, "symmetry": "E2g", "kinetic_energy_and_motion": "Te 100%"}], "optical_modes_by_where_symmetry_allows_them": {"Raman": "E2g", "infrared": "A2u + E1u", "neither Raman nor infrared": "B1g + B2u + E2u"}}, "ground_state": {"method": "r²SCAN", "program": "dft", "energy_above_hull_meV_per_atom": 46, "magnetic_order": "antiferromagnetic", "kind_of_order_is_decided_in_this_method": false}, "notes_on_the_results": {"notes": ["In r²SCAN the crystal has no gap, so any laser would be in resonance.", "A separate calculation of its harmonic spectrum, by frozen waves, found no imaginary mode at its own wavevectors.", "The remaining notes are on the crystal's structure and ground state.", "Another structure of this formula, one built by analogy with a form of NiSe, in space group R3m, lies 42 meV per atom below the crystal.", "The magnetic order is undecided, since the lowest states are too close to rank with confidence. DFT often gives a metal weak moments that the real one lacks, so this one's may not be real."]}, "run_times": {"this_property": ["r²SCAN finite-difference Γ-point phonons with their ground state (4 atoms, 3,328 k-points, spin-polarised): 3.6 min on 16 vCPUs (AMD EPYC)."]}}